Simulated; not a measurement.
{"formula": "Rh3Si4", "space_group": "Pnma", "property": "surface energy and work function", "of": {"face": "(0 1 1)", "termination": "Si, with RhSi at 0.83 Å beneath it as cut"}, "method": {"name": "r²SCAN on a slab", "program": "dft", "known_error": "In our r²SCAN tests, work functions were 0.2 eV too low on average and up to 0.7 (37 faces of 16 crystals), and five elements' mean surface energies within 21% of measurement; compounds' are untested."}, "notes": ["The surface stress is rough: in our test on one face of a metal, it went from 0.8 to 1.9 N/m with the mesh and the thickness.", "The cut isn't flat, but goes round some atoms.", "The slab is bare and stoichiometric. A learned potential (PET-OMat) chose its cut and starting positions, from which r²SCAN relaxed it. A reconstruction may have been missed, and no other thickness was tried."], "values": {"surface_energy_J_per_m2": 1.52, "work_function_eV": 4.75, "tensile_surface_stress_averaged_over_directions_N_per_m": -0.3, "outer_atoms_move_out_from_slab_middle_A": {"Si": -0.29}}, "structure": {"cell": {"a": 18.81, "b": 3.622, "c": 5.828}, "sites": [["Rh", "4c", 0.0322, 0.25, 0.1884], ["Rh", "4c", 0.1763, 0.25, 0.0051], ["Rh", "4c", 0.3256, 0.25, 0.1147], ["Si", "4c", 0.1431, 0.25, 0.3881], ["Si", "4c", 0.2683, 0.25, 0.7231], ["Si", "4c", 0.4098, 0.25, 0.4296], ["Si", "4c", 0.4507, 0.25, 0.9806]], "relaxed_in": "r²SCAN", "starting_structure": "a calculated one from the Materials Project", "slab": {"atoms": 112, "thickness_A": 12.3, "surface_cell": {"a": 6.86, "b": 18.81, "gamma": 90.0}}}, "ground_state": {"method": "r²SCAN", "program": "dft", "energy_above_hull_meV_per_atom": 0, "magnetic_order": "none"}, "notes_on_the_results": {"notes": ["The cut breaks 18.6 Rh–Si (2.32 to 2.61 Å), 7.7 Si–Si (2.58 to 2.64 Å) and 4.6 Rh–Rh (2.91 to 3.09 Å) bonds per nm², for the two new faces together."]}, "run_times": {"this_property": ["The learned potential PET-OMat, first guess at the structure, which DFT may not use (28 atoms): 14 s on 4 vCPUs (AMD EPYC).", "The learned potential PET-OMat, screening and relaxations of candidate slabs, 4 runs: from 85 s (at most 112 atoms, 1 face) to 3.7 min (at most 112 atoms, 12 faces) on 16 vCPUs, summing to 10 min.", "r²SCAN relaxation in a fixed cell (112 atoms, 12 k-points, cell with vacuum, 5 steps): 7 s on one H100 GPU.", "r²SCAN single point (112 atoms, 24 k-points, cell with vacuum): 6 s on one H100 GPU.", "r²SCAN single point (28 atoms, 528 k-points): 6.5 min on 4 vCPUs (Intel Xeon Platinum 8175M).", "r²SCAN relaxation in a fixed cell, 3 runs (cell with vacuum): from 43 s (28 atoms, 70 k-points, 6 steps) to 69 s (56 atoms, 20 k-points, 6 steps) on 16 vCPUs (AMD EPYC), summing to 2.9 min.", "r²SCAN single point, 5 runs: from 35 s (28 atoms, 540 k-points) to 64 s (56 atoms, 45 k-points, cell with vacuum) on 16 vCPUs (AMD EPYC), summing to 3.8 min.", "Together these used 5.0 vCPU-hours and 13 s of an H100.", "These runs were for 4 cuts of its faces together."]}}